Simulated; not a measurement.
{"material": "amorphous Ge₂₂Se₆₆S₇Te₅", "family": "selector and phase-change alloys", "design": {"base": "Se", "second": "Te", "second_percent": 5, "third": "Ge", "third_percent": 22, "fourth": "S", "fourth_percent": 7}, "nominal_atomic_percent": {"Ge": 22.0, "S": 7.0, "Se": 66.0, "Te": 5.0}, "method": "One cell of this glass, which learned potentials quenched from the melt and DFT then relaxed. One cell's values scatter about the glass's. The melts were cooled under a load, which was chosen to bring six trial glasses near their measured densities. So fast a quench leaves more disorder than a real glass has, and the composition may really crystallise or unmix. VASP then calculated the cells in r²SCAN+rVV10 at one k-point, without spin. A cell counts as relaxed if no force is over 0.15 eV/Å. A learned potential proposes how the ions follow a strain or a field, and directions in which it slides are pinned. That can leave one cell's modulus a fifth too high. The moduli are Voigt's averages, an upper bound. Neighbours are counted within 0.4 Å of the sum of their covalent radii but not across four-membered rings, and their means are over the atoms. The mean bond length averages each kind of bond's median. The formation energy is from the elements' crystals and molecules, whose runs had their own cutoff and k-meshes, with no correction. The electrons' responses are plain r²SCAN's. The spectrum is of independent electrons on a finer mesh, with the empty bands raised by HSE06's shift. Tauc's line is fitted where α is 100,000 to 400,000 per cm. The index is at 1550 nm, from that spectrum alone. The index leaves out the defects' absorption, below the Tauc gap or under 0.25 eV in r²SCAN. A nearly gapless cell's index can be a fifth from the others'.", "check_against_measurements": {"summary": "Against measurements on chalcogenide films and glasses, this method's mean error, and its root-mean-square error in a change, were: density 3% low and 4% (32 cases, and 1 with no value); Young's modulus 14% low and 20% (32 cases); index 7% high and 11% (18 cases); dielectric constant κ 4% high and 24% (8 cases, and 2 with no value); Tauc gap 22% low and 29% (27 cases). Over amorphous materials of all sorts, they were 1% high and 2% for 50 bond lengths, and 1% high and 13% for 53 coordination numbers. Between like materials the Tauc gap did no better than predicting no change. There were too few cases to judge dielectric constant κ. No formation energy or thermal conductivity was compared.", "properties": {"density": {"bar": "met", "least_change_taken_as_resolved": "10%"}, "Young's modulus": {"bar": "missed, with an error in a change of 20%, against a bar of 13% and 44% for predicting no change", "least_change_taken_as_resolved": "22%"}, "refractive index": {"bar": "missed, with an error in a change of 11%, against a bar of 3.5% and 22% for predicting no change", "least_change_taken_as_resolved": "13%"}, "mean bond length": {"bar": "missed, with an error in a change of 2.7% among films, against a bar of 2% and 22% for predicting no change", "least_change_taken_as_resolved": "4%"}, "mean coordination number": {"bar": "missed, with an error in a change of 13% (15% among films), against a bar of 10% and 69% for predicting no change", "least_change_taken_as_resolved": "17%"}}, "failed": {"Tauc gap, between like materials": "an error in a change of 29%, against a bar of 9% and 24% for predicting no change"}}, "atoms_in_the_cell": {"Ge": 22, "S": 7, "Se": 66, "Te": 5}, "density_g_per_cm3": 4.034, "youngs_modulus_gpa": 13.921, "mean_coordination": 2.46, "mean_bond_length_angstrom": 2.377, "formation_energy_ev_per_atom": -0.114, "refractive_index": 2.488, "tauc_gap_ev": 1.647, "bulk_modulus_gpa": 10.597, "shear_modulus_gpa": 5.433, "hse06_gap_between_levels_at_gamma_ev": 1.448, "failures": ["It gave no response to a field. The electrons didn't reach self-consistency."], "structure_from_the_learned_potential": {"cubic_cell_side_angstrom": 14.549, "positions_angstrom": {"Ge": [[3.478, 9.906, 13.87], [9.075, 3.931, 14.197], [13.568, 0.581, 14.514], [2.337, 14.517, 6.578], [12.432, 6.553, 3.116], [7.604, 4.377, 10.822], [7.633, 10.452, 5.938], [11.35, 4.359, 5.698], [14.372, 13.582, 11.353], [8.105, 12.624, 10.995], [8.469, 13.864, 6.538], [7.295, 1.601, 0.471], [3.371, 6.333, 0.057], [10.383, 9.709, 3.958], [8.535, 9.579, 12.914], [5.503, 10.194, 10.938], [4.707, 3.228, 12.987], [11.283, 7.388, 11.814], [1.412, 11.233, 4.954], [8.271, 12.859, 14.482], [10.645, 5.458, 9.061], [9.657, 1.916, 5.816]], "S": [[14.084, 13.179, 13.569], [7.132, 13.624, 12.726], [8.351, 5.414, 12.662], [9.621, 3.658, 4.461], [4.697, 11.326, 12.671], [1.802, 9.388, 3.453], [1.299, 9.695, 6.673]], "Se": [[13.504, 14.072, 4.981], [11.644, 2.44, 7.053], [1.009, 12.685, 7.102], [1.816, 6.543, 9.235], [2.243, 8.738, 12.218], [3.224, 14.369, 4.377], [1.036, 7.625, 5.765], [6.778, 8.393, 11.839], [14.109, 12.206, 3.681], [2.367, 3.09, 12.519], [10.612, 13.24, 14.075], [10.636, 11.83, 2.956], [9.339, 3.493, 9.483], [8.998, 1.746, 13.333], [1.441, 6.779, 13.287], [6.402, 11.876, 9.551], [13.87, 6.929, 1.297], [12.83, 12.055, 10.381], [10.075, 13.157, 8.19], [12.823, 5.009, 9.9], [1.03, 1.298, 1.027], [6.55, 12.558, 6.176], [13.388, 8.421, 11.255], [7.539, 14.167, 1.768], [6.036, 2.577, 11.063], [13.296, 4.787, 4.43], [7.683, 1.486, 7.066], [5.275, 5.443, 13.527], [5.012, 1.417, 14.489], [2.065, 12.975, 10.804], [9.776, 14.432, 4.646], [7.702, 10.611, 0.341], [6.333, 6.046, 9.597], [13.226, 10.532, 12.172], [9.782, 7.444, 9.983], [3.837, 9.086, 9.646], [9.323, 14.385, 10.025], [8.551, 8.404, 3.174], [4.159, 0.043, 8.151], [3.606, 12.065, 4.376], [13.887, 1.311, 10.832], [2.618, 4.968, 1.866], [4.4, 8.336, 0.845], [2.665, 4.413, 9.613], [2.19, 3.037, 4.705], [0.094, 6.57, 7.623], [9.983, 10.452, 6.194], [13.438, 1.301, 3.442], [4.531, 5.567, 6.238], [11.954, 0.555, 1.722], [10.213, 8.121, 13.78], [2.051, 0.983, 13.45], [7.7, 3.665, 1.558], [10.704, 6.301, 6.862], [12.104, 5.17, 12.182], [4.455, 3.526, 5.018], [10.282, 5.993, 2.256], [12.567, 1.825, 12.718], [2.923, 0.512, 10.061], [1.279, 2.132, 6.668], [7.032, 10.147, 3.67], [11.193, 4.747, 0.411], [9.693, 10.925, 11.391], [2.454, 11.659, 0.517], [12.506, 8.676, 4.176], [6.977, 8.702, 7.336]], "Te": [[4.991, 4.234, 8.378], [0.721, 10.088, 1.488], [11.528, 11.183, 0.66], [4.488, 9.371, 7.172], [0.282, 4.578, 0.946]]}}, "structure_relaxed_by_dft": {"cubic_cell_side_angstrom": 14.671, "positions_angstrom": {"Ge": [[3.512, 9.931, 13.973], [9.148, 3.971, 14.216], [13.755, 0.632, 0.103], [2.452, 14.607, 6.627], [12.448, 6.554, 3.088], [7.59, 4.446, 10.918], [7.662, 10.491, 5.926], [11.385, 4.387, 5.726], [14.541, 13.802, 11.57], [8.207, 12.666, 11.028], [8.529, 13.914, 6.562], [7.421, 1.583, 0.347], [3.35, 6.354, 0.051], [10.414, 9.784, 3.868], [8.661, 9.687, 13.007], [5.59, 10.231, 11.053], [4.721, 3.194, 13.101], [11.375, 7.507, 11.843], [1.492, 11.347, 5.024], [8.455, 12.963, 14.502], [10.648, 5.52, 9.086], [9.709, 1.9, 5.872]], "S": [[14.222, 13.348, 13.754], [7.265, 13.71, 12.763], [8.396, 5.493, 12.728], [9.643, 3.656, 4.515], [4.717, 11.37, 12.758], [1.984, 9.474, 3.608], [1.376, 9.771, 6.786]], "Se": [[13.629, 14.082, 5.017], [11.693, 2.491, 7.111], [1.13, 12.775, 7.177], [1.681, 6.705, 9.369], [2.311, 8.728, 12.306], [3.269, 14.516, 4.399], [1.018, 7.748, 5.849], [6.88, 8.462, 12.001], [14.38, 12.295, 3.633], [2.379, 2.948, 12.656], [10.791, 13.327, 14.128], [10.79, 11.926, 2.976], [9.305, 3.583, 9.519], [9.069, 1.804, 13.282], [1.418, 6.837, 13.418], [6.507, 11.855, 9.607], [13.918, 6.888, 1.271], [13.053, 12.242, 10.538], [10.161, 13.214, 8.192], [12.842, 5.046, 9.899], [1.121, 1.297, 1.173], [6.597, 12.619, 6.181], [13.488, 8.581, 11.377], [7.757, 14.302, 1.666], [6.031, 2.63, 11.121], [13.328, 4.809, 4.432], [7.742, 1.423, 7.125], [5.255, 5.427, 13.655], [5.124, 1.349, 14.55], [2.211, 13.383, 11.143], [9.857, 14.545, 4.686], [7.839, 10.738, 0.302], [6.301, 6.16, 9.784], [13.339, 10.679, 12.337], [9.864, 7.55, 10.005], [3.993, 9.024, 9.735], [9.369, 14.438, 10.019], [8.574, 8.479, 3.086], [4.245, 0.005, 8.226], [3.676, 12.206, 4.396], [14.005, 1.411, 11.079], [2.573, 5.078, 1.917], [4.458, 8.335, 0.795], [2.574, 4.61, 9.843], [2.096, 3.058, 4.868], [0.016, 6.709, 7.698], [10.021, 10.505, 6.117], [13.586, 1.236, 3.571], [4.237, 5.771, 6.472], [12.087, 0.667, 1.8], [10.311, 8.179, 13.842], [2.107, 0.879, 13.707], [7.791, 3.648, 1.454], [10.808, 6.361, 6.886], [12.234, 5.281, 12.177], [4.307, 3.758, 5.206], [10.292, 6.005, 2.207], [12.793, 1.969, 13.026], [2.924, 0.696, 10.019], [1.342, 2.069, 6.845], [7.034, 10.176, 3.654], [11.236, 4.857, 0.32], [9.841, 11.021, 11.48], [2.46, 11.632, 0.542], [12.514, 8.684, 4.12], [7.036, 8.697, 7.297]], "Te": [[4.876, 4.403, 8.564], [0.83, 10.023, 1.622], [11.707, 11.311, 0.67], [4.532, 9.366, 7.247], [0.275, 4.56, 0.976]]}}, "run_times": ["melt and quench on a learned NEP in LAMMPS, and an anneal on PET-MAD-S 1.6, 6 runs (100 atoms): 722 to 1,755 s each on 4 vCPUs (AMD EPYC, Intel Xeon).", "r²SCAN+rVV10 relaxation in VASP, 6 runs (100 atoms): 375 to 1,926 s each on 16 vCPUs (AMD EPYC, Intel Xeon).", "r²SCAN response to a field in VASP, 3 runs (100 atoms): 1,198 to 2,534 s each on 16 vCPUs (AMD EPYC, Intel Xeon).", "r²SCAN+rVV10 force constants in VASP, 3 runs (100 atoms): 654 to 1,152 s each on 16 vCPUs (AMD EPYC, Intel Xeon).", "r²SCAN+rVV10 elastic constants in VASP, 6 runs (100 atoms): 1,204 to 1,800 s each on 16 vCPUs (AMD EPYC).", "HSE06 levels in VASP, 4 runs (100 atoms): 171 to 245 s each on 16 vCPUs (AMD EPYC).", "r²SCAN optical spectrum in VASP, 4 runs (100 atoms): 546 to 782 s each on 16 vCPUs (AMD EPYC, Intel Xeon).", "r²SCAN response to a field in VASP, with no result: 11,176 s on 16 vCPUs (AMD EPYC)."]}